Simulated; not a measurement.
{"formula": "Ba2RhTaO6", "space_group": "P6_3/mmc", "property": "spin–orbit splittings at the band edges", "method": {"name": "r²SCAN with spin–orbit coupling", "program": "dft", "known_error": "In our tests on 11 semiconductors with no atom heavier than tellurium, r²SCAN's split-off energies were typically 5% under the measured ones (in Carrier and Wei, arXiv:cond-mat/0403409), while its gaps are usually too narrow, and its spin splittings have had only one test against measurement (Sakano et al., arXiv:1205.3005)."}, "notes": ["The bands, and so the gap, were made self-consistent with spin–orbit coupling, with no atom moved.", "The crystal has an inversion, which with time reversal keeps every level twofold, so no band's spins are split.", "Coordinates of k are in the reciprocal axes of the conventional cell.", "The remaining notes are on the crystal's structure and ground state.", "In our tests on compounds of Rh, Ir, Pd, Pt or Au with oxygen or a halogen, the gap in r²SCAN was typically 30 to 50% narrower than HSE06's, which may itself be too wide."], "values": {"r²SCAN_gap_without_the_coupling_eV": 2.27, "r²SCAN_gap_with_the_coupling_eV": 2.22, "valence_top_at": "near k = (0.46, 0, 0)", "conduction_bottom_at": "Γ", "valence_spin_splitting_meV": 0, "valence_spin_splitting_coefficient_α_eV_Å": 0, "conduction_spin_splitting_meV": 0, "conduction_spin_splitting_coefficient_α_eV_Å": 0}, "structure": {"cell": {"a": 5.759, "c": 19.156}, "sites": [["Ba", "2a", 0, 0, 0], ["Ba", "2c", "1/3", "2/3", 0.25], ["Ba", "4f", "1/3", "2/3", 0.6399], ["Rh", "4e", 0, 0, 0.1795], ["Ta", "4f", "1/3", "2/3", 0.0627], ["O", "6g", 0.5, 0, 0], ["O", "6h", 0.8487, 0.6974, 0.25], ["O", "12k", 0.1716, 0.3432, 0.1186]], "relaxed_in": "r²SCAN", "starting_structure": "a guess, made by putting other elements into another crystal's structure, and relaxing or resizing it with learned potentials"}, "ground_state": {"method": "r²SCAN", "program": "dft", "energy_above_hull_meV_per_atom": 0, "magnetic_order": "none"}, "notes_on_the_results": {"notes": ["Without the coupling, neither edge is a threefold level that lies clear of the other bands, so no split-off energy is given."]}, "run_times": {"this_property": ["r²SCAN+SOC single point with band energies (40 atoms, 32 k-points, with a search for the band edges over many further k-points): 45 s on 16 vCPUs (AMD EPYC)."]}}